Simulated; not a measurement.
{"formula": "NbRuSb", "space_group": "F-43m", "property": "Seebeck coefficient against doping and temperature", "of": {"carriers": "holes"}, "method": {"name": "Boltzmann equation at a constant relaxation time, on r²SCAN's bands with spin–orbit coupling", "program": "The DFT code and BoltzTraP2 26.3.1", "known_error": "In our tests on 18 doped crystals with gaps under 1 eV in r²SCAN, it missed 76 measured coefficients by 24 μV/K in the median, and nine in ten by under 100."}, "notes": ["BoltzTraP2 interpolated the bands from 142 k-points that symmetry leaves distinct, and misses further points near the edges by about 2 meV.", "In an intermetallic compound of a transition metal, HSE06 can make the gap far too wide.", "The undoped values hang on the gap, and the coefficient above all on the assumption that electrons and holes have the same relaxation time. At 300 K they hold only for a perfect crystal, since a real one's defects can outnumber so few carriers. At 300 K the coefficient can be tens of μV/K off, since the sums count no state over 18 kT from the Fermi level.", "Each mass is that of one parabolic band with as many holes and the same conductivity or Seebeck coefficient. Those are of the holes alone, and count the undoped crystal's own among them.", "While one sign of carrier conducts, the coefficient depends on how the relaxation time changes with energy, and not on its length. The second set of values has scattering in proportion to the density of states, which in doped crystals missed measurements by more, nearly always falling short, and sometimes had the wrong sign.", "Doping only moves the Fermi level in the static crystal's bands, which is crude at 10²¹ per cm³. Phonon drag and polarons are left out, and whether the crystal can be so doped or so heated isn't calculated."], "caution": "Some of these results are doubtful; see the notes after them.", "structure": {"cell": {"a": 6.162}, "sites": [["Nb", "4a", 0, 0, 0], ["Ru", "4c", 0.25, 0.25, 0.25], ["Sb", "4b", 0.5, 0.5, 0.5]], "relaxed_in": "r²SCAN", "starting_structure": "a calculated one from the Materials Project"}, "values": {"net_doping_per_cm3": [1e+18, 1e+19, 1e+20, 1e+21], "seebeck_coefficient_microvolt_per_K": {"300 K": [612, 415, 229, 82], "600 K": [327, 509, 321, 145], "900 K": [-64, 222, 370, 192]}, "seebeck_coefficient_with_scattering_by_density_of_states_microvolt_per_K": {"300 K": [531, 336, 162, 52], "600 K": [-270, 402, 256, 97], "900 K": [-315, -226, 263, 132]}, "conductivity_over_relaxation_time_1e18_per_ohm_m_s": {"300 K": [0.038, 0.38, 3.8, 37], "600 K": [0.062, 0.38, 3.7, 36], "900 K": [0.64, 0.67, 3.6, 35]}, "undoped_seebeck_coefficient_microvolt_per_K": {"300 K": -365, "600 K": -159, "900 K": -97}, "undoped_seebeck_coefficient_with_scattering_by_density_of_states_microvolt_per_K": {"300 K": -856, "600 K": -460, "900 K": -318}, "undoped_conductivity_over_relaxation_time_1e18_per_ohm_m_s": {"300 K": 9.3e-05, "600 K": 0.059, "900 K": 0.65}, "undoped_carriers_of_each_sign_per_cm3": {"300 K": 740000000000000.0, "600 K": 5e+17, "900 K": 6e+18}, "fermi_level_below_the_valence_band_top_eV": {"300 K": [-0.11, -0.05, 0.02, 0.14], "600 K": [-0.28, -0.17, -0.04, 0.12], "900 K": [-0.34, -0.29, -0.13, 0.08]}, "conductivity_mass_in_electron_masses": {"300 K": [0.74, 0.74, 0.74, 0.75], "600 K": [0.76, 0.76, 0.76, 0.78], "900 K": [0.79, 0.79, 0.79, 0.81]}, "seebeck_mass_in_electron_masses": {"300 K": [2.5, 2.5, 2.6, 2.9], "600 K": [2.8, 2.8, 2.8, 2.9], "900 K": [2.9, 2.9, 2.9, 3.0]}, "highest_power_factor_over_relaxation_time_1e10_W_per_m_K2_s": {"300 K": 27, "600 K": 76, "900 K": 130}, "doping_at_that_power_factor_per_cm3": {"300 K": 5e+20, "600 K": 1e+21, "900 K": 1e+21}, "seebeck_coefficient_at_that_power_factor_microvolt_per_K": {"300 K": 121, "600 K": 145, "900 K": 192}, "gap_of_these_bands_eV": 0.55}, "ground_state": {"method": "r²SCAN", "program": "dft", "energy_above_hull_meV_per_atom": 0, "magnetic_order": "none"}, "notes_on_the_results": {"notes": ["The undoped crystal's own electrons and holes change the coefficient by 10 μV/K or more up to 10¹⁸ per cm³ at 600 K and up to 10¹⁹ at 900 K, and the second set's often at heavier doping and lower temperature too. Those values, of which some even have their sign reversed, hang on the gap, and on giving electrons and holes the same relaxation time. HSE06 gives these bands a gap of 1.00 eV.", "The bands have a gap of 0.55 eV, against a gap of 0.57 eV without spin–orbit coupling.", "Within 0.3 eV of their top, the valence bands have maxima at L (4 valleys) and at L (4 valleys, 0.04 eV lower). Valleys with a barrier of under 15 meV between them count as one.", "The highest power factor is sought among the dopings of 10¹⁷ to 10²¹ per cm³ that give the coefficient the carriers' own sign, and leave the Fermi level within 0.5 eV of the gap. At 600 and 900 K it is still rising at one of those limits.", "The remaining notes are on the crystal's structure and ground state.", "Without spin–orbit coupling, a narrow gap in r²SCAN of a compound of Sb, Te, Hg or Tl can be too wide as well as too narrow."]}, "run_times": {"this_property": ["r²SCAN+SOC single point with band energies, 3 runs (3 atoms, 7×7×7 k-mesh): from 12 s (bands at 41 k-points) to 24 s (bands at 106 k-points) on 4 vCPUs, summing to 56 s.", "BoltzTraP2, band interpolation and Boltzmann transport (3 atoms, 10 bands, 142 irreducible k-points): 10 s on 4 vCPUs (AMD EPYC).", "BoltzTraP2, band interpolation and search for valleys (3 atoms, 10 bands, 142 irreducible k-points): 4 s on 4 vCPUs (AMD EPYC).", "Together these used 4.7 vCPU-minutes."]}}